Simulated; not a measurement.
{"title": "Cd dissolved in WC", "series": ["Cd in conducting carbides, between the sites", "Cd in conducting carbides, on a metal's site", "Cd in conducting carbides, on a non-metal's site", "Guests in WC, between the sites", "Guests in WC, on the C site", "Guests in WC, on the W site"], "method": "Plane-wave PAW DFT in our DFT code, in a neutral periodic cell of the ideal crystal, of fixed size, at 0 K, with no zero-point energy or spin–orbit coupling. The learned potential PET-OMat-S 1.0 proposed starting structures, and gives none of the values. r²SCAN relaxed them with quicker settings: a 2×2×2 k-mesh, a smearing of 0.2 eV, coarser grids, larger cores for a host's late metals, and plane waves that fade out around 390 eV. r²SCAN's energies are single points at those structures, on a 6×6×6 mesh (interpolated from a coarser one) with that cutoff at 390 eV and a search for lower electronic and magnetic states, and are extrapolated from a smearing of 0.1 eV to none. PBEsol, RPBE and optB86b-vdW gave single points on the coarse mesh, with spin only where r²SCAN has moments and with those structures stretched to each one's own lattice, and take r²SCAN's correction for the mesh.", "definitions": "A solution energy is that of putting one guest atom in the crystal, and is positive where that costs energy. The guest comes from hexagonal close-packed Cd. A removed host atom goes to a reservoir at either of two limits. Each is where the host meets that pure element (body-centred cubic W; diamond) or, if that comes first, where the other element's vacancies cost nothing. Each method has its own limits, which are named as in r²SCAN. These are outer bounds, which ignore antisites, the host's other compounds and any that the guest would form. A relaxation volume is by how much the defect would swell the crystal at a fixed shape (which the bulk modulus also assumes), from the cell's pressure. The strain energy is roughly what that swelling would take off the solution energy, and hasn't been taken off. A route's highest saddle includes the making of any vacancy, and so is its activation energy in equilibrium, along its easiest direction. Routes and sites that aren't listed aren't compared, and may be lower.", "known_errors": "These solution energies haven't been checked against measurements. Interstitials' barriers in compounds haven't been checked against measurements. In compounds, activation energies were on average 51% off the measured ones, and 9 of 10 were too high. That misses our mark for the values. In tests, a final mesh 1.6 times as dense moved 9 solution energies by 0.03 eV on average (0.9% of their size, and 0.06 eV at most). Cells of twice the size moved 15 solution energies by 0.05 eV on average (1.4% of their size, and 0.19 eV at most). VASP in our DFT code's place moved 9 solution energies by 0.01 eV on average (0.3% of their size, and 0.03 eV at most).", "doubts": ["Some of these results are doubtful; see the notes after them."], "host": {"name": "WC", "structure": "WC type", "space_group": "P-6m2 (187)", "r²SCAN lattice constants, Å": [2.913, 2.913, 2.836], "r²SCAN bulk modulus, GPa": 404, "supercell": "128 sites, at least 11.34 Å from their images", "formation energy, eV per atom": {"r²SCAN": -0.23, "PBEsol": -0.25, "RPBE": -0.2, "optB86b-vdW": -0.25}, "r²SCAN mean Bader charges, e": {"W": 1.49, "C": -1.49}, "r²SCAN chemical potentials, in eV from the pure elements'": {"W-rich": {"W": 0.0, "C": -0.46}, "C-rich": {"W": -0.46, "C": 0.0}}}, "sites": {"on the W site": {"solution energy, eV": {"against pure W": {"r²SCAN": 6.15, "PBEsol": 6.11, "RPBE": 6.08, "optB86b-vdW": 6.06}, "W-rich": {"r²SCAN": 6.15, "PBEsol": 6.11, "RPBE": 6.08, "optB86b-vdW": 6.06}, "C-rich": {"r²SCAN": 5.69, "PBEsol": 5.62, "RPBE": 5.68, "optB86b-vdW": 5.57}}, "agreement": "r²SCAN, PBEsol, RPBE and optB86b-vdW put its value against pure W from 6.06 to 6.15 eV, a spread of 1% of r²SCAN's value.", "in r²SCAN": {"guest's nearest atoms' distances, Å": {"C": [2.35, 2.35, 2.36, 2.36, 2.36, 2.36], "W": [2.81, 2.81, 2.92, 2.92, 2.92, 2.93, 2.93, 2.93]}, "guest's Bader charge, e": 0.68, "guest's Bader volume, Å³": 12.4, "guest's moment, μB": 0.0, "relaxation volume, Å³": 4.4, "those distances in the perfect crystal, Å": {"C": [2.2, 2.2, 2.2, 2.2, 2.2, 2.2], "W": [2.84, 2.84]}, "guest's distance from the site, Å": 0.01, "largest move of a host atom, Å": 0.16, "strain energy of the fixed cell, eV": 0.02, "atoms around the guest (x y z from it, Å)": "C 1.57 -0.91 1.50; C 1.57 -0.91 -1.50; C -0.01 1.82 1.50; C -0.01 1.83 -1.50; C -1.58 -0.91 1.50; C -1.58 -0.91 -1.50; W -0.01 0.00 2.81; W -0.01 0.00 -2.81; W 2.92 -0.01 0.00; W 1.47 -2.52 0.00; W 1.44 2.54 0.00; W -1.48 -2.52 0.00; W -1.45 2.55 0.00; W -2.93 -0.02 0.00"}}, "on the C site": {"solution energy, eV": {"against pure C": {"r²SCAN": 11.38, "PBEsol": 11.01, "RPBE": 11.07, "optB86b-vdW": 10.94}, "W-rich": {"r²SCAN": 10.92, "PBEsol": 10.52, "RPBE": 10.66, "optB86b-vdW": 10.45}, "C-rich": {"r²SCAN": 11.38, "PBEsol": 11.01, "RPBE": 11.07, "optB86b-vdW": 10.94}}, "agreement": "r²SCAN, PBEsol, RPBE and optB86b-vdW put its value against pure C from 10.94 to 11.38 eV, a spread of 4% of r²SCAN's value.", "in r²SCAN": {"guest's nearest atoms' distances, Å": {"W": [2.41, 2.41, 2.41, 2.41, 2.41, 2.41], "C": [2.85, 2.85, 2.92, 2.92, 2.92, 2.92, 2.93, 2.93]}, "guest's Bader charge, e": -0.25, "guest's Bader volume, Å³": 13.1, "guest's moment, μB": 0.0, "relaxation volume, Å³": 16.8, "those distances in the perfect crystal, Å": {"W": [2.2, 2.2, 2.2, 2.2, 2.2, 2.2], "C": [2.84, 2.84]}, "guest's distance from the site, Å": 0.01, "largest move of a host atom, Å": 0.21, "strain energy of the fixed cell, eV": 0.27, "atoms around the guest (x y z from it, Å)": "W 0.00 -1.84 -1.56; W 0.00 -1.84 1.56; W 1.59 0.93 -1.56; W 1.59 0.92 1.56; W -1.59 0.92 1.56; W -1.59 0.92 -1.56; C 0.00 0.00 -2.85; C 0.00 0.00 2.85; C 1.44 -2.54 0.00; C 2.92 0.03 0.00; C -1.44 -2.54 0.00; C -2.92 0.03 0.00; C 1.48 2.53 0.00; C -1.48 2.52 0.00"}}, "added, as an interstitial": {"solution energy, eV": {"r²SCAN": 14.76, "PBEsol": 14.11, "RPBE": 14.34, "optB86b-vdW": 14.2}, "agreement": "r²SCAN, PBEsol, RPBE and optB86b-vdW put it from 14.11 to 14.76 eV, a spread of 4% of r²SCAN's value.", "in r²SCAN": {"form": "The guest is on a site of C, 0.17 Å from its centre. An atom of C (2.0 Å from the guest) lies off the sites, 1.58 Å from an atom of C.", "guest's nearest atoms' distances, Å": {"C": [2.04], "W": [2.34, 2.34, 2.46, 2.46, 2.46, 2.46]}, "guest's Bader charge, e": -0.18, "guest's Bader volume, Å³": 12.3, "guest's moment, μB": 0.0, "relaxation volume, Å³": 21.0, "atoms around the guest (x y z from it, Å)": "C 1.76 -1.02 0.00; W -1.51 0.87 -1.57; W -1.51 0.87 1.57; W 1.72 0.84 1.55; W 1.72 0.84 -1.55; W 0.13 -1.90 1.55; W 0.13 -1.90 -1.55; C -1.37 2.47 0.00; C -2.82 -0.05 0.00; C 0.14 -0.08 2.86; C 0.14 -0.08 -2.86; C 1.61 2.43 0.00; C -1.30 -2.61 0.00; C 1.64 -2.59 0.00; C 3.07 -0.13 0.00", "strain energy of the fixed cell, eV": 0.42}}}, "compared": {"W-rich": {"lowest of these sites": {"r²SCAN": "W site", "PBEsol": "W site", "RPBE": "W site", "optB86b-vdW": "W site"}, "each route's highest saddle over the guest on its lowest site, eV": {"as an interstitial": {"r²SCAN": 10.14, "PBEsol": 9.6, "RPBE": 9.69, "optB86b-vdW": 9.66}, "by W vacancies": {"r²SCAN": 9.8, "PBEsol": 9.99, "RPBE": 9.24, "optB86b-vdW": 9.71}, "by C vacancies": {"r²SCAN": 9.63, "PBEsol": 8.98, "RPBE": 8.95, "optB86b-vdW": 8.95}}, "lowest of these routes": {"r²SCAN": "by C vacancies", "PBEsol": "by C vacancies", "RPBE": "by C vacancies", "optB86b-vdW": "by C vacancies"}}, "C-rich": {"lowest of these sites": {"r²SCAN": "W site", "PBEsol": "W site", "RPBE": "W site", "optB86b-vdW": "W site"}, "each route's highest saddle over the guest on its lowest site, eV": {"as an interstitial": {"r²SCAN": 10.6, "PBEsol": 10.1, "RPBE": 10.09, "optB86b-vdW": 10.15}, "by W vacancies": {"r²SCAN": 9.34, "PBEsol": 9.5, "RPBE": 8.84, "optB86b-vdW": 9.22}, "by C vacancies": {"r²SCAN": 11.02, "PBEsol": 10.46, "RPBE": 10.17, "optB86b-vdW": 10.42}}, "lowest of these routes": {"r²SCAN": "by W vacancies", "PBEsol": "by W vacancies", "RPBE": "by W vacancies", "optB86b-vdW": "by W vacancies"}}}, "notes_on_the_results": {"doubts": ["The route by C vacancies has doubts, which its own record lists."]}, "run_times": ["r²SCAN relaxation of the perfect supercell, in our DFT code (128 atoms): 47 s on 16 vCPUs (AMD EPYC).", "r²SCAN single points at the full cutoff, on the fine mesh with a search for lower electronic states, and on the coarse mesh, in our DFT code (128 atoms): 577 s on 16 vCPUs (AMD EPYC).", "single points in PBEsol, RPBE, optB86b-vdW, in our DFT code (128 atoms): 96 s on 8 vCPUs (AMD EPYC).", "relaxations of a reference crystal or molecule in each functional, in our DFT code, 8 runs (1 to 8 atoms): 4 to 20 s each on 8 vCPUs (AMD EPYC, AMD EPYC 9755, Intel Xeon 6975P-C).", "a search for single sites' forms with the learned potential PET-OMat-S 1.0, which only proposes structures, 2 runs (128 atoms): 61 s each on 4 vCPUs (AMD EPYC).", "r²SCAN relaxations of one site, in our DFT code, 2 runs (128 atoms): 72 to 94 s each on 8 vCPUs (AMD EPYC 9755).", "r²SCAN single points at the full cutoff, on the fine mesh with a search for lower electronic states, and on the coarse mesh, in our DFT code, 7 runs (128 to 129 atoms): 26 to 45 s each on one H100.", "single points in PBEsol, RPBE, optB86b-vdW, in our DFT code, 3 runs (128 to 129 atoms): 9 to 23 s each on one H100.", "a search for forms and paths with the learned potential PET-OMat-S 1.0, which only proposes structures (129 atoms): 3,394 s on 8 vCPUs (Intel Xeon).", "a stretch of the search for the lowest path, which is many r²SCAN relaxations and elastic bands, in our DFT code (129 atoms): 875 s on one H100."]}